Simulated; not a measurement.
{"formula": "Mo2Ir3Zn", "space_group": "P4/mmm", "property": "plasma frequency and Fermi velocity", "method": {"name": "r²SCAN", "program": "The DFT code and BoltzTraP2 26.3.1", "known_error": "In our tests on 28 metals, its plasma frequencies missed the measured ones by 13% in the median and were mostly too high, most of all in the magnets Fe and FeSn, at 1.7 and 2.6 times the measured."}, "notes": ["BoltzTraP2 interpolated the bands from 225 irreducible k-points. The sums over the Fermi surface are at 300 K, without spin–orbit coupling. The plasma frequency is Drude's, unscreened. All electrons are taken to have one mean free path λ, which isn't calculated. Correlations that make electrons heavier are left out."], "values": {"plasma_frequency_eV": 6.42, "rms_fermi_velocity_1e5_m_per_s": 6.79, "resistivity_times_mean_free_path_1e-16_ohm_m2": 8.64, "lowest_plasma_frequency_eV": 5.24, "highest_plasma_frequency_eV": 6.93, "resistivity_times_mean_free_path_along_best_axis_1e-16_ohm_m2": 7.37, "resistivity_times_mean_free_path_along_worst_axis_1e-16_ohm_m2": 13.2}, "structure": {"cell": {"a": 2.795, "c": 11.06}, "sites": [["Mo", "2g", 0, 0, 0.175], ["Ir", "1c", 0.5, 0.5, 0], ["Ir", "2h", 0.5, 0.5, 0.3387], ["Zn", "1b", 0, 0, 0.5]], "relaxed_in": "r²SCAN", "starting_structure": "a calculated one from the Alexandria database"}, "ground_state": {"method": "r²SCAN", "program": "dft", "energy_above_hull_meV_per_atom": 13, "magnetic_order": "none"}, "notes_on_the_results": {"notes": ["The plasma frequency is 6.93 eV in the ab plane and 5.24 along c, with a root mean square of 6.42. On their own k-mesh, these sums have 0.49 states per eV and atom at the Fermi level.", "The resistivity times λ is 7.37 × 10⁻¹⁶ Ω m² in the ab plane and 13.2 along c, with a harmonic mean of 8.64."]}, "run_times": {"this_property": ["r²SCAN single point with band energies, 3 runs (6 atoms, 512 k-points): from 11 s (bands at 98 k-points) to 22 s (bands at 320 k-points) on 4 vCPUs (AMD EPYC), summing to 48 s.", "BoltzTraP2, band interpolation and Boltzmann transport, 2 runs (6 atoms, 9 bands): 17 s (98 irreducible k-points) and 21 s (225 irreducible k-points) on 4 vCPUs (AMD EPYC).", "Together these used 5.7 vCPU-minutes."]}}